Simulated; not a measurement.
{"molecule": "Co(MeCp)H", "what": "The cross section and rate for the ionisation of hydrido(methylcyclopentadienyl)cobalt by electrons, with its polarisability, in the gas", "formula": "C6H8Co", "ligands": {"MeCp": "methylcyclopentadienyl"}, "about": "Each species is calculated as one molecule in vacuum, in its lowest form found. Molecules are chosen to fill series, and some have never been made.", "series": ["The ions of M(MeCp)H, in the gas", "The ions of CoHX, in the gas", "The ions of Co(MeCp)₂₋ₙHₙ, in the gas"], "method": {"structure": "The lowest form found of the neutral, a quartet, from starts that the learned potential OrbMol-v2 proposed. It was relaxed in ωB97X-D3(BJ), in PySCF.", "cross_section": "The binary-encounter-Bethe (BEB) model of Kim and Rudd (Phys. Rev. A 50, 3954), a formula with no fitted constant, on the binding and kinetic energies of Hartree–Fock orbitals from PySCF 2.15.1. Those are in def2-TZVP. The level with the largest share (94%) of the orbital that ωB97X-D3(BJ)'s ion lacks is moved to ωB97M-V's vertical ionisation energy, as is any that lies above that, and the others keep Hartree–Fock's energies, which are often too deep. The rates depend strongly on those levels, so they're rougher than the peak. It's the total over all the ions that a collision gives, but leaves out excitation followed by autoionisation. Orbitals of like energies are listed together. Atoms beyond Ne have that basis uncontracted, and SBKJC core potentials, after Huo and Kim (Chem. Phys. Lett. 319, 576). Ionisation from those cores is left out.", "on_G₀W₀'s_levels": "The same sum, on ωB97X-D3(BJ)'s orbitals in that basis, with their binding energies from PySCF's G₀W₀ (density-fitted, by analytic continuation), and with no level moved. Each estimates a band of the photoelectron spectrum, without spin–orbit coupling, though beyond about 20 eV a real band often breaks up into satellites. Levels that DFT puts deeper than 40 eV only keep DFT's energies, and are marked so. A level's make-up is Löwdin's, in the free atoms' orbitals. Each spin has levels of its own, which only roughly stand for the ion's multiplets.", "dipole_and_polarisability": "ωB97M-V without its VV10 term, in PySCF, with all electrons in x2c-TZVPPall and diffuse functions. The polarisability is the electronic part alone, from the dipole in small static fields."}, "checks_against_measurements": ["On 1 measured peak cross section of a transition metal's compound, BEB on Hartree–Fock's levels is off by 0.30 Å² (2.0%), but that is too few to judge. BEB on G₀W₀'s levels is off by 9.7%.", "The rates, and the cross sections away from the peak, aren't checked.", "On 23 measured first photoelectron bands of transition metals' compounds (mostly closed shells), G₀W₀ is off by a mean of 0.25 eV (2.6%) and at most 0.7 eV, which passes the limit of 5% that was set beforehand. Their deeper levels aren't checked.", "On 16 measured polarisabilities (of hydrides, halides, three metallocenes and OsO4), ωB97M-V is off by a mean of 0.31 Å³ (3.6%), which passes the limit of 6% that was set beforehand, as do its trends. It had no case like this one, so this counts as unchecked."], "doubts": ["Some of these results are doubtful; see the notes after them."], "vertical_ionisation_energy_eV": {"ωB97M-V": 8.16, "PBE0-D3(BJ)": 8.07, "r²SCAN-D4": 7.89, "B2GP-PLYP-D3(BJ)": 8.29, "CCSD(T)": 8.23}, "Hartree–Fock_orbitals_[binding_eV,kinetic_eV,electrons]": [[8.4, 35.6, 1, "moved to the ionisation energy"], [8.8, 34.6, 1], [9.0, 32.6, 1], [9.3, 31.1, 1], [10.2, 20.1, 1], [10.9, 25.3, 1], [13.6, 35.7, 1], [13.6, 39.8, 1], [14.0, 93.6, 1], [14.1, 39.6, 1], [14.2, 47.1, 1], [14.4, 30.6, 1], [14.9, 39.9, 2], [14.9, 86.1, 2], [14.9, 173.1, 1], [15.1, 34.2, 1], [15.8, 29.0, 2], [16.1, 34.7, 2], [17.5, 159.8, 1], [17.8, 214.5, 1], [18.7, 35.4, 1], [18.7, 113.9, 1], [19.3, 174.8, 2], [19.4, 211.7, 1], [19.8, 33.7, 1], [20.1, 73.4, 1], [20.4, 36.3, 1], [20.5, 41.7, 1], [24.7, 40.1, 2], [26.3, 42.0, 2], [27.8, 38.5, 2], [32.2, 37.9, 2], [77.0, 114.0, 3], [87.0, 116.4, 3], [121.1, 60.1, 1], [129.4, 61.0, 1], [305.8, 435.9, 12]], "BEB_cross_section_Å²": {"10 eV": 0.441, "12 eV": 1.37, "15 eV": 2.83, "20 eV": 6.03, "30 eV": 10.9, "50 eV": 15.1, "70 eV": 16.1, "100 eV": 15.8, "200 eV": 12.9, "500 eV": 7.87, "1000 eV": 4.87}, "its_peak": {"eV": 78, "Å²": 16.1}, "BEB_rate_coefficient_for_Maxwellian_electrons_m³_per_s": {"kT = 2 eV": {"value": 6.6e-16, "with_the_methods'_highest_and_lowest_ionisation_energies": [6.4e-16, 7e-16]}, "kT = 3 eV": {"value": 4.3e-15, "with_the_methods'_highest_and_lowest_ionisation_energies": [4.2e-15, 4.4e-15]}, "kT = 5 eV": {"value": 2.4e-14, "with_the_methods'_highest_and_lowest_ionisation_energies": [2.4e-14, 2.4e-14]}, "kT = 10 eV": {"value": 1.1e-13, "with_the_methods'_highest_and_lowest_ionisation_energies": [1.1e-13, 1.2e-13]}}, "on_G₀W₀'s_levels": {"G₀W₀_levels_[binding_eV,kinetic_eV,electrons,make-up]": [[8.2, 52.0, 1, "74% C 2p"], [8.6, 51.1, 1, "91% C 2p"], [8.9, 42.4, 1, "69% C 2p"], [9.3, 44.1, 1, "86% C 2p"], [9.5, 93.8, 1, "42% Co 3d, 30% H 1s"], [9.6, 30.1, 1, "54% H 1s, 22% Co 4s"], [10.0, 170.7, 2, "80% Co 3d"], [11.6, 190.0, 1, "85% Co 3d"], [12.3, 96.8, 1, "50% C 2p, 32% Co 3d"], [12.3, 154.4, 1, "66% Co 3d, 23% C 2p"], [12.7, 37.6, 1, "71% C 2p, 26% H 1s"], [12.7, 79.8, 1, "68% C 2p, 21% Co 3d"], [12.7, 127.2, 1, "47% Co 3d, 40% C 2p"], [12.9, 88.4, 1, "55% C 2p, 27% Co 3d"], [13.0, 39.4, 1, "87% C 2p"], [13.3, 112.2, 1, "43% Co 3d, 40% C 2p"], [13.4, 123.8, 1, "49% Co 3d, 36% C 2p"], [13.6, 33.6, 2, "72% C 2p, 22% H 1s"], [13.8, 117.2, 1, "50% Co 3d, 34% C 2p"], [13.9, 35.6, 1, "69% C 2p, 27% H 1s"], [14.1, 93.3, 1, "44% C 2p, 35% Co 3d"], [14.6, 47.0, 1, "58% C 2p, 27% H 1s"], [14.7, 27.0, 2, "77% C 2p"], [14.7, 29.4, 1, "63% C 2p, 31% H 1s"], [17.0, 35.3, 2, "60% C 2p, 21% H 1s"], [17.9, 33.5, 2, "52% C 2p, 24% H 1s"], [18.3, 36.5, 2, "51% C 2p, 24% C 2s"], [21.6, 40.4, 2, "46% C 2s, 30% C 2p"], [22.7, 42.2, 2, "55% C 2s, 30% C 2p"], [24.0, 39.1, 2, "58% C 2s, 24% C 2p"], [27.3, 38.6, 2, "65% C 2s, 25% C 2p"], [67.8, 113.9, 3, "100% Co 3p", "DFT's"], [71.9, 115.5, 3, "100% Co 3p", "DFT's"], [106.0, 59.9, 1, "98% Co 3s", "DFT's"], [109.8, 60.5, 1, "98% Co 3s", "DFT's"], [279.9, 435.5, 12, "99% C 1s", "DFT's"]], "BEB_cross_section_Å²": {"10 eV": 0.409, "12 eV": 1.29, "15 eV": 3.05, "20 eV": 6.68, "30 eV": 12.1, "50 eV": 16.8, "70 eV": 18.0, "100 eV": 17.9, "200 eV": 14.8, "500 eV": 9.12, "1000 eV": 5.65}, "its_peak": {"eV": 80, "Å²": 18.1}, "BEB_rate_coefficient_for_Maxwellian_electrons_m³_per_s": {"kT = 2 eV": 6.6e-16, "kT = 3 eV": 4.5e-15, "kT = 5 eV": 2.6e-14, "kT = 10 eV": 1.3e-13}, "agreement": "Its first level, at 8.25 eV, is 1% above ωB97M-V's vertical ionisation energy. Its peak is 12% above that on Hartree–Fock's levels, and its rate at kT = 3 eV is 4% above theirs."}, "in_ωB97M-V": {"dipole_moment_D": 1.78, "mean_polarisability_Å³": 14.1}, "atoms_in_ωB97X-D3(BJ)_Å": "Co 0.000 0.000 0.000; C -1.177 -1.249 -1.447; C 0.006 -0.858 -2.134; C 0.076 -0.057 -3.403; C 1.112 -1.364 -1.394; C 0.616 -2.079 -0.264; C -0.808 -2.008 -0.297; H -2.195 -1.002 -1.753; H 0.999 0.540 -3.445; H -0.779 0.630 -3.486; H 0.063 -0.721 -4.283; H 2.162 -1.221 -1.651; H 1.217 -2.603 0.480; H -1.493 -2.467 0.417; H 0.078 1.572 0.088", "notes_on_the_results": {"doubts": ["In ωB97M-V, Co(MeCp)H⁺ at the neutral's structure is a mixture of spins (⟨S²⟩ is 2.55, against 2.00 for a pure triplet), and no energy is corrected for that."]}, "run_times": ["ωB97X-D3(BJ) relaxations of a neutral species, with its vibrations, and its single points in four functionals and with spin–orbit coupling, and its ions at that structure, its Hartree–Fock orbitals and its dipole in small fields, in PySCF (15 atoms): 1,827 s on 8 vCPUs (AMD EPYC).", "ωB97X-D3(BJ) single points of a neutral and its cation, with the neutral's Hartree–Fock orbitals and G0W0 levels, in PySCF (15 atoms): 366 s on 8 vCPUs (AMD EPYC)."]}